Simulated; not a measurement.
{"formula": "Ti6ZnIn", "space_group": "P4/mmm", "property": "altermagnetism and spin splitting", "method": {"name": "r²SCAN", "program": "dft", "known_error": "Its classing of a given order agreed with a second analysis for all 137 antiferromagnets in our tests, so it is as sure as the calculated order and structure."}, "notes": ["The remaining notes are on the crystal's structure and ground state.", "r²SCAN can give a metal moments that are too large, or that the real one lacks, and can choose the wrong order."], "caution": "The crystal's structure or ground state is in some doubt; see the notes after the results.", "values": {"is_altermagnet": false, "largest_spin_moment_within_a_sphere_μB": 0.68, "best_other_order_less_best_altermagnet_meV_per_magnetic_atom": -41}, "structure": {"cell": {"a": 4.115, "c": 8.097}, "sites": [["Ti", "1a", 0, 0, 0], ["Ti", "1b", 0, 0, 0.5], ["Ti", "4i", 0, 0.5, 0.2405], ["Zn", "1c", 0.5, 0.5, 0], ["In", "1d", 0.5, 0.5, 0.5]], "relaxed_in": "r²SCAN", "starting_structure": "a calculated one from the Alexandria database"}, "ground_state": {"method": "r²SCAN", "program": "dft", "energy_above_hull_meV_per_atom": 24, "magnetic_order": "antiferromagnetic", "kind_of_order_is_decided_in_this_method": false}, "notes_on_the_results": {"notes": ["In the calculated order, spins are opposed in all of the Ti3–Ti3 pairs at 2.91 Å and in all at 3.89 Å. An element's sites are numbered as they come in the structure. The real crystal's pattern can be another.", "It isn't an altermagnet, since an inversion takes one spin's atoms to the other's, which makes the two spins' bands the same at every k-point. Of the orders that were searched, the best altermagnet lies 41 meV per magnetic atom higher. That compares the best order of each sort on the structure and k-points of the search's rougher runs, and so leaves out what each gains by relaxing.", "The remaining notes are on the crystal's structure and ground state.", "The magnetic order is undecided, since the lowest states are too close to rank with confidence.", "Against the structure on which the magnetic orders were first compared, the lowest one's relaxation strains the crystal by up to 1.9%."]}}